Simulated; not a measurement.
{"formula": "CuScHfSe4", "space_group": "Imma", "property": "point defect", "of": {"defect": "Zr on Sc's site"}, "method": {"name": "r²SCAN supercell at one k-point, searched from several starting structures in PBEsol, corrected for its size, and set against HSE06's band edges", "program": "VASP 6.6.1, with our DFT code for the band edges and the permittivity, and pydefect 0.10.1 for the correction", "known_error": "Twenty donors' levels were 0.15 eV from measured ones on average, but the seven deeper than 0.1 eV were 0.4 off and the worst 1.4; formation energies were 0.5 eV off for Schottky and Frenkel pairs, nearly all in halides, and a like calculation of neutral oxygen vacancies was 0.8 eV off; those tests had no host whose gap r²SCAN closes."}, "notes": ["Charges from +1 to −1 were calculated, in a supercell of 56 atoms whose images lie 10.9 Å apart. There, at one mean-value k-point, away from Γ, VASP relaxed ten defect structures with PBEsol, and then, with r²SCAN, the best at each charge that the defect held. A relaxation stops, often at its first step in the second functional, once it is predicted to gain under 4 meV more in the first or 8 meV in the second, and that gain is counted. One that runs out of steps may have up to 50 meV left. The size correction (after Kumagai and Oba) uses a static permittivity of 19 to 32 by axis, from our DFT code's perturbation theory with r²SCAN. That functional gives this crystal next to no gap, so the permittivity is a rough one, from a coarse k-mesh that avoids the points of high symmetry.", "The values leave out spin–orbit coupling.", "The remaining notes are on the crystal's structure and ground state.", "r²SCAN puts Cu's and Ag's filled d levels too high, so such a compound's gap is typically 0.6 to 1.1 eV too narrow, and can close."], "caution": "Some of these results are doubtful; see the notes after them.", "structure": {"cell": {"a": 7.692, "b": 7.707, "c": 10.906}, "sites": [["Cu", "4e", 0, 0.25, 0.6198], ["Sc", "4a", 0, 0, 0], ["Hf", "4c", 0.25, 0.25, 0.25], ["Se", "8h", 0, 0.0066, 0.2494], ["Se", "8i", 0.2443, 0.25, 0.0062]], "relaxed_in": "r²SCAN", "starting_structure": "a calculated one from the Alexandria database"}, "values": {"host_band_gap_eV": 0.59, "stable_charges": [1, 0], "further_charges_may_be_stable": true, "transition_levels": [{"charges": "+1/0", "above_valence_band_eV": 0.58, "below_conduction_band_eV": 0.01, "kind": "shallow donor"}], "formation_energy_with_fermi_level_at_valence_band_top_eV": {"+1": -0.29, "0": 0.29}, "formation_energy_with_fermi_level_in_mid_gap_eV": 0.0, "growth_for_these_energies": {"favours_the_defect": "most", "chemical_potentials_from_elements_at_0_K_eV": {"Zr": -3.6, "Sc": -4.09}, "in_equilibrium_with": ["elemental Cu", "solid HfSe₂ from the Materials Project", "solid CuScZrSe₄ from Alexandria"]}}, "ground_state": {"method": "r²SCAN", "program": "our DFT code", "energy_above_hull_meV_per_atom": 0, "magnetic_order": "none"}, "notes_on_the_results": {"notes": ["Aligned by the mean electrostatic potential, HSE06's valence-band top lies 0.38 eV below r²SCAN's, and its conduction-band bottom 0.18 eV above r²SCAN's, whose gap is 0.02 eV with the supercell's settings. Since its bands meet or nearly do, r²SCAN's edges needn't be the same states as HSE06's, so whatever rests on them is rough. Unless it is said below, a deep level stays put while those edges move, so its depth changes by that edge's shift.", "The level (+1/0) is shallow: no deeper state of its electron was found by a search that began in PBEsol, and a hydrogen-like model with a calculated band mass of 0.2 free-electron masses binds it by under 0.01 eV.", "At a charge of +1, it has 6 Se at 2.68 to 2.72 Å, where Sc had 6 Se at 2.69 to 2.72 Å.", "Where Zr has a partly filled d or f shell, its levels are less sure, since r²SCAN misplaces such a shell. At a charge of −1 the extra electrons spread widely from each of the search's usual starting structures that settled in PBEsol, whose conduction band lies too low. So four distorted starting structures were relaxed again at a k-point where that band lies 0.58 eV higher. None gave a settled structure with those electrons localised in the gap. A DX centre isn't ruled out.", "With the Fermi level less than 0.29 eV above the valence-band top its energy is below zero, so it would form until it had pushed the Fermi level back.", "With so narrow a gap in r²SCAN the bands are far from parabolic, so the band mass is rough, and so is a shallow level's depth. Only the nearest neighbours are listed, so longer bonds may be left out."]}, "run_times": {"this_property": ["Our DFT code, r²SCAN single point (14 atoms, 3×3×3 k-mesh): 18 s on 4 vCPUs (Intel Xeon).", "Our DFT code, HSE06 single point, 2 runs (14 atoms, 48 k-points): 1.9 to 3.6 min each on 16 vCPUs (Intel Xeon).", "Our DFT code, HSE06 single point with band energies (14 atoms, 48 k-points, bands at 4 k-points): 4.6 min on 16 vCPUs (Intel Xeon).", "Our DFT code, r²SCAN single point with band energies (14 atoms, 4×4×4 k-mesh, bands at 4 k-points): 27 s on 4 vCPUs (Intel Xeon).", "Our DFT code, r²SCAN DFPT permittivity and Born charges with their ground state (14 atoms, 3×3×3 k-mesh): 7.3 min on 16 vCPUs (Intel Xeon).", "Our DFT code, r²SCAN DFPT Γ-point phonons with their ground state (14 atoms, 3×3×3 k-mesh): 34 min on 16 vCPUs (Intel Xeon).", "pydefect, finite-size charge corrections, 9 runs: 2 to 3 s each on 4 vCPUs (AMD EPYC), summing to 24 s.", "Its runs, timed or not, include those on the perfect crystal, and any on an element, but not those behind its hull of competing phases."]}}